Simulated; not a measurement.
{"formula": "Y4Zr3O12", "space_group": "P-1", "property": "point defect", "of": {"defect": "interstitial Zr"}, "method": {"name": "HSE06 supercell at one k-point, with the atoms held where r²SCAN left them after a search in PBEsol, and corrected for its size, with a higher spin's energy counted from its closed shell's by a second code", "program": "VASP 6.6.1, with our DFT code for the band gap and the permittivities, our DFT code for the energy of a higher spin against its closed shell, and pydefect 0.10.1 for the correction", "known_error": "This sort of defect wasn't checked systematically, but donors' levels deeper than 0.1 eV were 0.3 eV from measured ones on average, and anion vacancies' 0.5 eV. None of those checks against measurement had a state whose energy was counted from its closed shell's by a second code, as one is here."}, "notes": ["Charges from +4 to −2 were calculated, in a supercell of 76 atoms whose images lie 9.7 Å apart. There, at one mean-value k-point, away from Γ, VASP relaxed 17 defect structures with PBEsol, and then, with r²SCAN, the best at each charge that the defect held. A relaxation stops, often at its first step in the second functional, once it is predicted to gain under 4 meV more in the first or 8 meV in the second, and that gain is counted. One that runs out of steps may have up to 50 meV left. The size correction (after Kumagai and Oba) uses a static permittivity of 17 to 22 by axis.", "The remaining notes are on the crystal's structure and ground state.", "The gap in r²SCAN is typically 20 to 30% too narrow, by our tests."], "caution": "Some of these results are doubtful; see the notes after them.", "structure": {"cell": {"a": 6.318, "b": 6.37, "c": 6.552, "alpha": 99.88, "beta": 98.48, "gamma": 99.61}, "sites": [["Y", "2i", 0.3027, 0.1345, 0.6097], ["Y", "2i", 0.3871, 0.6996, 0.8659], ["Zr", "1a", 0, 0, 0], ["Zr", "2i", 0.1518, 0.6025, 0.3301], ["O", "2i", 0.0224, 0.6788, 0.8823], ["O", "2i", 0.0787, 0.9126, 0.3046], ["O", "2i", 0.1716, 0.4303, 0.5746], ["O", "2i", 0.3138, 0.0662, 0.9406], ["O", "2i", 0.4114, 0.8115, 0.5657], ["O", "2i", 0.4137, 0.5837, 0.1795]], "relaxed_in": "r²SCAN", "starting_structure": "a calculated one from the Materials Project"}, "values": {"host_band_gap_eV": 5.83, "stable_charges": [4, 3, 2, 1, 0, -1, -2], "transition_levels": [{"charges": "+4/+3", "above_valence_band_eV": 3.69, "below_conduction_band_eV": 2.13}, {"charges": "+3/+2", "above_valence_band_eV": 3.78, "below_conduction_band_eV": 2.05}, {"charges": "+2/+1", "above_valence_band_eV": 4.48, "below_conduction_band_eV": 1.35}, {"charges": "+1/0", "above_valence_band_eV": 4.9, "below_conduction_band_eV": 0.93}, {"charges": "0/-1", "above_valence_band_eV": 5.47, "below_conduction_band_eV": 0.36}, {"charges": "-1/-2", "above_valence_band_eV": 5.7, "below_conduction_band_eV": 0.13}]}, "ground_state": {"method": "r²SCAN", "program": "our DFT code", "energy_above_hull_meV_per_atom": 0, "magnetic_order": "none"}, "notes_on_the_results": {"notes": ["VASP then ran HSE06 on seven of the defect's structures and on the perfect cell, with the atoms held. Those are the states that were stable in r²SCAN or might become so, with any other spin that lay lowest in PBEsol but that neither of the two could hold, and the hybrid hasn't tested any other charge. The valence-band top is the perfect cell's highest level, moved by r²SCAN's step from its k-point to the true top, and the gap of 5.8 eV is HSE06's by our DFT code.", "As the Fermi level rises through the gap, the defect's charge goes from +4 to +3, then +2, then +1, then 0, then −1, then −2. (+4/+3) lies 3.69 eV above the valence-band top and 2.13 eV below the conduction-band bottom. (+3/+2) lies 3.78 eV above the valence-band top and 2.05 eV below the conduction-band bottom. (+2/+1) lies 4.48 eV above the valence-band top and 1.35 eV below the conduction-band bottom. (+1/0) lies 4.90 eV above the valence-band top and 0.93 eV below the conduction-band bottom. (0/−1) lies 5.47 eV above the valence-band top and 0.36 eV below the conduction-band bottom. (−1/−2) lies 5.70 eV above the valence-band top and 0.13 eV below the conduction-band bottom.", "At a charge of +4, it has 6 O at 2.05 to 2.09 Å. At a charge of +3, with one unpaired electron and 49% of the atoms' spin on one Zr, it has 6 O at 2.05 to 2.15 Å. At a charge of +2, it has 6 O at 2.06 to 2.19 Å. At a charge of +1, with one unpaired electron and 55% of the atoms' spin on one Zr, it has 6 O at 2.13 to 2.21 Å. At a charge of 0, with two unpaired electrons and 48% of the atoms' spin on one Zr, it has 6 O at 2.19 to 2.25 Å.", "Where a closed shell's last filled and first empty orbitals lay close in energy and were at least partly localised, our DFT code relaxed it in r²SCAN both without spin and as a triplet. For the charge of 0, where they lay 0.62 eV apart, the triplet was then relaxed in VASP too, and there it lies 0.09 eV lower than the closed shell, and so takes its place. So the spin at 0 is unsure in r²SCAN. Our DFT code then ran HSE06 on both spins, each held at its own structure in r²SCAN. The higher spin's energy is VASP's for the closed shell plus our DFT code's difference, and its atoms' spins are our DFT code's, by Hirshfeld's partition. In HSE06 the triplet at 0 is 0.17 eV lower than the closed shell, and takes its place. No state with opposed spins and no net moment was sought.", "Where Zr has a partly filled d or f shell, its levels are less sure, since its structures and spins come from semilocal functionals, and a hybrid too can misplace such a shell. That near the conduction-band bottom, and at so high a charge, (−1/−2) may not lie in the gap at all, given the error of the correction for the cell's size.", "Each charge's spin was chosen at a k-point that splits degenerate levels, and in PBEsol unless another came close there or a triplet was run as above, so a higher one may be the true one. Only its likeliest places were calculated, so a lower one may have been missed. Only the nearest neighbours are listed, so longer bonds may be left out.", "The charges +3 and −1 are stable by 0.12 eV at most, which is within this method's error, so they may not all be stable. In the study in r²SCAN, the last electron at a charge of −1 and −2 is bound hardly more deeply, if at all, than one that traps itself in the perfect crystal, which gains 0.49 eV with its self-interaction avoided. So it may belong or pass to the host, and those charges may not be stable. HSE06 often makes so wide a gap too narrow, by a few tenths of an eV or, in the widest, by over 2 eV, so levels may lie further from one edge or both than is given, and one just inside the true gap may be missed."]}, "run_times": {"this_property": ["Our DFT code, r²SCAN single point (19 atoms, 48 k-points): 14 s on 4 vCPUs (Intel Xeon).", "Our DFT code, HSE06 single point with band energies (19 atoms, 3×3×3 k-mesh, bands at 8 k-points): 1.9 min on 16 vCPUs (Intel Xeon).", "Our DFT code, r²SCAN single point with band energies (19 atoms, 100 k-points, bands at 4 k-points): 33 s on 4 vCPUs (Intel Xeon Platinum 8488C).", "Our DFT code, r²SCAN DFPT Γ-point phonons, permittivity and Born charges with their ground state (19 atoms, 48 k-points, further k-points of its own for the field's response): 32 s on 16 vCPUs (AMD EPYC).", "pydefect, finite-size charge corrections, 26 runs: 2 to 4 s each on 4 vCPUs (AMD EPYC), summing to 62 s.", "Our DFT code, r²SCAN relaxation of a supercell's atoms, to compare its spins, 2 runs (77 atoms, 1 k-point): 43 s (1 step) and 5.7 min (spin-polarised, 5 steps) on 4 vCPUs (Intel Xeon).", "Our DFT code, HSE06 single point of a supercell, to compare its spins, 2 runs (77 atoms, 1 k-point): 2.2 min and 24 min (spin-polarised) on 4 vCPUs (Intel Xeon).", "Its runs, timed or not, include those on the perfect crystal, and the semilocal search for the defect's structures."]}}